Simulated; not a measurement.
{"formula": "Ca5YAu6", "space_group": "Immm", "property": "orbital make-up of the electronic states", "method": {"name": "r²SCAN, with Löwdin's projections of the states", "program": "our DFT code", "known_error": "In our tests on 61 crystals, our DFT code and VASP agreed within 0.05 eV on a centre and 1 point on a share nine times in ten, but another choice of orbitals often changes a share by 10 to 60% of itself, and typically moves a centre by 0.1 eV, or by 0.3 for an early metal's d and 0.7 for a metal's p."}, "notes": ["Our DFT code projects the states on free atoms' orbitals, made orthogonal by Löwdin's method, and our own script averages over energy, so counts and shares are approximate.", "A shell's centre is the mean energy of the middle 80% of its filled states, over all its element's atoms, and its marks are the means around their 10% and 90% points. Its count includes its share of the bonds, so a formally empty shell has one too.", "Energies are from the Fermi level, and states are counted down to −12 eV, or −17 for Y 4d. A shell may have gaps between its marks, so its centre is a mean and needn't be a level. Weight in a distant band can pull a mark far out, and the centre too.", "Densities of states are of both spins, and are converged to about 5%, except beside narrow peaks and in dips. Those at the Fermi level are averaged over about 0.1 eV, so beside a steep edge they take in its tail.", "The empty d shell of Ca is projected on for the shares, and not for the counts.", "The d shells of Ca and Y are wide enough to take in part of the neighbours' states, so their weight in the filled states and at the Fermi level can be too high.", "These states are calculated without spin–orbit coupling, which would split Au 5d."], "caution": "Some of these results are doubtful; see the notes after them.", "structure": {"cell": {"a": 5.101, "b": 7.166, "c": 15.336}, "sites": [["Ca", "2a", 0, 0, 0], ["Ca", "4i", 0, 0, 0.3286], ["Ca", "4j", 0.5, 0, 0.1645], ["Y", "2d", 0.5, 0, 0.5], ["Au", "4h", 0, 0.2316, 0.5], ["Au", "8l", 0, 0.2573, 0.1612]], "relaxed_in": "r²SCAN", "starting_structure": "a calculated one from the Alexandria database"}, "values": {"filled_shells": {"Y 4d": {"electrons_per_atom": 2.4, "centre_eV": -2.51, "lower_mark_eV": -5.5, "upper_mark_eV": -0.2}, "Au 5d": {"electrons_per_atom": 9.8, "centre_eV": -4.78, "lower_mark_eV": -5.4, "upper_mark_eV": -4.0}}, "states_at_the_fermi_level_per_eV_per_atom": 0.6, "mean_states_per_eV_per_atom_in_ranges_from_the_fermi_level": {"−1.5 to 0 eV": 0.35, "−0.3 to 0 eV": 0.64, "0 to 0.3 eV": 0.62, "0 to 1.5 eV": 0.53}, "shares_at_the_fermi_level_percent": {"Ca 3d": 35, "Y 4d": 14, "Au 5d": 5, "the rest": 45}, "states_at_the_fermi_level_per_eV_per_atom_of_its_element": {"Ca 3d": 0.51, "Y 4d": 1.03, "Au 5d": 0.057}}, "ground_state": {"method": "r²SCAN", "program": "our DFT code", "energy_above_hull_meV_per_atom": 33, "magnetic_order": "none"}, "notes_on_the_results": {"notes": ["Within 1.5 eV of the Fermi level the density of states, per eV and atom and averaged over about 0.1 eV, is highest (0.65) at −0.20 eV. Within 1.5 eV of the Fermi level it is lowest (0.13) at the lower end of that range.", "The rest of the states lies in shells that aren't named, such as most elements' outer s, or in no orbital, as between the atoms. At the Fermi level it is so large that the named shells are a poor description. Most metals' empty p shells aren't projected on, so their neighbours' counts and shares take in part of that weight."]}, "run_times": {"this_property": ["Our DFT code, r²SCAN single point with density of states, 2 runs (12 atoms, 8×8×8 k-mesh, 14×14×14 k-mesh for the density of states): 71 to 75 s each on 16 vCPUs (AMD EPYC).", "Of these, the runs added for the analysis of the shells (methods run: r²SCAN) used 20 vCPU-minutes.", "Of these, the runs added for the analysis of the Fermi level (methods run: r²SCAN) used 19 vCPU-minutes.", "A calculation may also rest on runs that weren't added for it."]}}